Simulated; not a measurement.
{"formula": "Rb2Bi2Ga2O7", "space_group": "P-3m1", "property": "refractive index and optical absorption", "method": {"name": "r²SCAN by independent particles, moved to HSE06's gap, without excitons, local fields, phonons or spin–orbit coupling", "program": "dft", "known_error": "In our tests on 54 crystals with direct gaps over 1.2 eV, it missed the refractive index measured below the gap by 3% on average, while Abbe numbers were about a quarter too high, and absorption near the edge was often only half the measured."}, "notes": ["If p, d or f levels of Bi form a band edge, spin–orbit coupling mixes them, which can shrink the spread between polarisations."], "caution": "Some of these results are doubtful; see the notes after them.", "values": {"refractive_index_at_long_wavelengths": 1.81, "electronic_permittivity": 3.29, "refractive_index_at_589_nm": 1.86, "refractive_index_at_589_nm_by_polarisation": {"across c": 1.87, "along c": 1.83}, "birefringence_at_long_wavelengths": 0.033, "birefringence_at_589_nm": 0.042, "abbe_number": 25, "onset_of_direct_absorption_at_1_per_μm_eV": 4.68, "onset_above_band_gap_eV": 0.14, "onset_of_direct_absorption_at_10_per_μm_eV": 4.89, "direct_absorption_at_589_nm_per_μm": 0, "efficiency_of_an_ideal_solar_cell_0.5_μm_thick_by_direct_absorption_percent": 0.0}, "structure": {"cell": {"a": 5.867, "c": 8.541}, "sites": [["Rb", "2d", "1/3", "2/3", 0.4126], ["Bi", "2d", "1/3", "2/3", 0.851], ["Ga", "2c", 0, 0, 0.212], ["O", "1a", 0, 0, 0], ["O", "6i", 0.1692, 0.8308, 0.7102]], "relaxed_in": "r²SCAN", "starting_structure": "a calculated one, made by putting other elements into a structure from the Materials Project or the Crystallography Open Database and relaxing it with the learned potential PET-OMat"}, "ground_state": {"method": "r²SCAN", "program": "dft", "energy_above_hull_meV_per_atom": 1, "magnetic_order": "none"}, "notes_on_the_results": {"notes": ["Every transition is moved up by 0.88 eV, which makes the least direct gap 4.67 eV, as in HSE06. The band gap in HSE06 is 4.54 eV, and without phonons nothing is absorbed between the two.", "The transition across r²SCAN's least direct gap, at K, is allowed: its Kane energy 2|p|²/m is 1.04 eV, as a mean over polarisations (1.6 across c and 0.00 along c). That is summed over the 2 transitions within about 0.03 eV of the lowest.", "Some polarisation reaches 1 per μm at 4.67 eV, and at 5.04 eV all of them do, a spread of 0.36 eV. By axis, it is first reached at 4.67 eV across c and 5.04 eV along c.", "Up to 12 eV, the mean ε₂, smoothed by 0.1 eV, has peaks of 3.7 at 5.3 eV, 3.7 at 6.1 eV, 3.5 at 7.3 eV and 2.4 at 10.0 eV.", "Spin–orbit coupling, which is left out, narrows the least direct gap by 0.07 eV, and may move the onsets by as much.", "The onsets share the error of HSE06's gap. In our tests on crystals other than halides to which it gave 4 to 6 eV, HSE06 missed 14 measured band gaps by 0.4 eV on average, nearly always too narrow, and 28 edges of absorption by as much, either way.", "The remaining notes are on the crystal's structure and ground state.", "Without spin–orbit coupling, a wide gap in r²SCAN of an oxide of Bi is typically within about 10% of the measured edge of absorption."]}, "run_times": {"this_property": ["HSE06 single point with band energies (13 atoms, 36 k-points, bands at 5 k-points): 17 s on 16 vCPUs (AMD EPYC).", "r²SCAN single point with independent-particle optics (13 atoms, 100 k-points, 108 bands, k·p interpolation between the k-points): 83 s on 4 vCPUs (Intel Xeon).", "r²SCAN single point with independent-particle optics (13 atoms, 100 k-points, 1 k-point for the optics, 27 empty bands): 23 s on 4 vCPUs (Intel Xeon).", "Together these used 12 vCPU-minutes."]}}